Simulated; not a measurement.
{"formula": "Ba2Mn2Bi2O", "space_group": "P6_3/mmc", "property": "Raman spectrum", "method": {"name": "harmonic modes at Γ, from force constants by displacements in r²SCAN+rVV10", "program": "The DFT code, with our own scripts for the modes and their symmetries", "known_error": "In our tests on 11 magnets with a gap, ten of them with a U, half of 62 measured Raman lines were met within 1.2%, and nine in ten within 3.8%."}, "notes": ["Only a few kinds of bond are examined in naming a mode's motion, so it may also stretch others.", "At third order the DFT code takes a magnet only in a GGA without a U, whose gap is usually far too narrow, and the response may then be several times too large.", "The magnetic order has less symmetry than the atoms, and the modes are averaged over its domains, so any splitting that it causes is left out.", "Scattering by magnons is left out.", "The vibrations are calculated without spin–orbit coupling, which can shift them with such heavy atoms.", "The remaining notes are on the crystal's structure and ground state.", "Without spin–orbit coupling, the gap in r²SCAN+rVV10 of a compound of Pb, Bi or Po can be far wider than the real one, as it is in PbTe and Bi₂Te₃.", "With spin–orbit coupling a gap in r²SCAN+rVV10 is usually too narrow, so it needn't be nearer the real one than the gap without.", "r²SCAN+rVV10 can choose the wrong magnetic order, or give one to a crystal that really has none."], "caution": "The crystal's structure or ground state is in some doubt; see the notes after the results.", "structure": {"cell": {"a": 4.787, "c": 19.991}, "sites": [["Ba", "2a", 0, 0, 0], ["Ba", "2b", 0, 0, 0.25], ["Mn", "4f", "1/3", "2/3", 0.1522], ["Bi", "4f", "1/3", "2/3", 0.6137], ["O", "2c", "1/3", "2/3", 0.25]], "relaxed_in": "r²SCAN+rVV10", "starting_structure": "a measured one from the Crystallography Open Database"}, "values": {"lines_allowed_by_symmetry": 8, "strongest_line_cm-1": null, "strongest_line_percent_of_area": null, "strongest_line_efficiency_1e-9_per_cm_per_sr": null, "total_efficiency_1e-9_per_cm_per_sr": null, "lines": [{"frequency_cm-1": 33, "symmetry": "E2g", "kinetic_energy_and_motion": "Bi 52%, Ba 28%, Mn 17%"}, {"frequency_cm-1": 59, "symmetry": "E1g", "kinetic_energy_and_motion": "Bi 86%"}, {"frequency_cm-1": 71, "symmetry": "A1g", "kinetic_energy_and_motion": "Bi 99%"}, {"frequency_cm-1": 88, "symmetry": "E2g", "kinetic_energy_and_motion": "Ba 64%, Bi 35%"}, {"frequency_cm-1": 168, "symmetry": "E1g", "kinetic_energy_and_motion": "Mn 86%; turns Mn₂O groups"}, {"frequency_cm-1": 170, "symmetry": "E2g", "kinetic_energy_and_motion": "Mn 81%; shifts Mn₂O groups"}, {"frequency_cm-1": 234, "symmetry": "A1g", "kinetic_energy_and_motion": "Mn 99%; stretches Mn–O symmetrically"}, {"frequency_cm-1": 242, "symmetry": "E2g", "kinetic_energy_and_motion": "O 96%; bends Mn₂O groups"}], "optical_modes_by_where_symmetry_allows_them": {"Raman": "2A1g + 2E1g + 4E2g", "infrared": "4A2u + 4E1u", "neither Raman nor infrared": "4B1g + 3B2u + 3E2u"}}, "ground_state": {"method": "r²SCAN+rVV10", "program": "dft", "energy_above_hull_meV_per_atom": 0, "magnetic_order": "antiferromagnetic"}, "notes_on_the_results": {"notes": ["The run for the Raman lines' strengths gave no result.", "A separate calculation of its harmonic spectrum, by frozen waves, found no imaginary mode at its own wavevectors.", "The remaining notes are on the crystal's structure and ground state.", "In its magnetic order, a distortion strains the crystal by up to 0.4% and shifts atoms by up to 0.02 Å, which is averaged out in the structure that is given.", "The ground state's band edges weren't searched for again with spin–orbit coupling, so its gap with that may be too wide."]}, "run_times": {"this_property": ["r²SCAN+rVV10 finite-difference Γ-point phonons with their ground state, 2 runs (28 atoms, spin-polarised): 73 min (30 k-points) and 2.8 h (120 k-points) on 16 vCPUs.", "PBEsol single point (28 atoms, 18 k-points, spin-polarised): 36 s on 4 vCPUs (Intel Xeon).", "PBEsol DFPT Raman tensors and χ⁽²⁾ with their ground state, stopped by an error (28 atoms, 30 k-points, spin-polarised): 35 min on 16 vCPUs (Intel Xeon).", "Together these used 73 vCPU-hours."]}}